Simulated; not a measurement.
{"formula": "Sc2CuB6", "space_group": "Pbam", "property": "electric field gradients and quadrupole couplings", "method": {"name": "r²SCAN", "program": "dft", "known_error": "In our tests on 74 crystals, 83 quadrupole couplings of various elements lay typically 10% from the measured ones, and within 25% four times in five, though small ones can be far off."}, "notes": ["The gradients are for atoms at rest. Vzz is the tensor's principal value of largest size. A coupling is the size of eQVzz/h, for the isotope's tabulated quadrupole moment Q (Stone, IAEA, INDC(NDS)-0833, 2021). A site's number counts its element's sites in the structure's order."], "structure": {"cell": {"a": 8.857, "b": 11.179, "c": 3.417}, "sites": [["Sc", "4g", 0.056, 0.13, 0], ["Sc", "4g", 0.1767, 0.4146, 0], ["Cu", "4g", 0.1412, 0.6789, 0], ["B", "4h", 0.0185, 0.2886, 0.5], ["B", "4h", 0.0521, 0.5639, 0.5], ["B", "4h", 0.1029, 0.9726, 0.5], ["B", "4h", 0.1337, 0.82, 0.5], ["B", "4h", 0.2029, 0.2396, 0.5], ["B", "4h", 0.2482, 0.0794, 0.5]], "relaxed_in": "r²SCAN", "starting_structure": "a calculated one from the Open Quantum Materials Database"}, "values": {"sites": {"Sc1": {"Vzz_1e21_V_per_m2": -0.44, "asymmetry": 0.62, "isotope": "45Sc", "quadrupole_coupling_size_MHz": 2.37, "highest_NQR_line_MHz": 0.486}, "Sc2": {"Vzz_1e21_V_per_m2": -0.94, "asymmetry": 0.36, "isotope": "45Sc", "quadrupole_coupling_size_MHz": 5.01, "highest_NQR_line_MHz": 1.06}, "Cu": {"Vzz_1e21_V_per_m2": -1.58, "asymmetry": 0.76, "Vzz_axis": "along c", "isotope": "63Cu", "quadrupole_coupling_size_MHz": 8.41, "highest_NQR_line_MHz": 4.59}, "B1": {"Vzz_1e21_V_per_m2": 1.13, "asymmetry": 0.43, "isotope": "11B", "quadrupole_coupling_size_MHz": 1.11, "highest_NQR_line_MHz": 0.573}, "B2": {"Vzz_1e21_V_per_m2": 1.57, "asymmetry": 0.36, "isotope": "11B", "quadrupole_coupling_size_MHz": 1.55, "highest_NQR_line_MHz": 0.79}, "B3": {"Vzz_1e21_V_per_m2": -0.82, "asymmetry": 0.31, "isotope": "11B", "quadrupole_coupling_size_MHz": 0.802, "highest_NQR_line_MHz": 0.407}, "B4": {"Vzz_1e21_V_per_m2": 1.62, "asymmetry": 0.53, "isotope": "11B", "quadrupole_coupling_size_MHz": 1.59, "highest_NQR_line_MHz": 0.833}, "B5": {"Vzz_1e21_V_per_m2": 1.33, "asymmetry": 0.71, "isotope": "11B", "quadrupole_coupling_size_MHz": 1.3, "highest_NQR_line_MHz": 0.703}, "B6": {"Vzz_1e21_V_per_m2": 1.24, "asymmetry": 0.36, "isotope": "11B", "quadrupole_coupling_size_MHz": 1.22, "highest_NQR_line_MHz": 0.622}}}, "ground_state": {"method": "r²SCAN", "program": "dft", "energy_above_hull_meV_per_atom": 8, "magnetic_order": "none"}, "notes_on_the_results": {"notes": ["By Löwdin's projections, Cu's d orbitals hold 9.53 electrons, and dxy + dx²−y² − (dxz + dyz)/2 − dz² is +0.02, with z along the axis of Vzz. These counts move charge from anions to cations, so they compare only between sites with like neighbours, and to about 0.03 electron. A positive imbalance makes Vzz more positive, but uneven p orbitals, which aren't counted, often outweigh it.", "At Sc1, Sc2, B1, B2, B3, B4, B5 and B6, a coarser mesh of k-points may change the gradient by up to a quarter, or by 0.04 × 10²¹ V/m² where it is small."]}, "run_times": {"this_property": ["r²SCAN single point with electric field gradients, 2 runs (36 atoms): 11 s (162 k-points) and 19 s (320 k-points) on 16 vCPUs (AMD EPYC).", "r²SCAN single point (36 atoms, 264 k-points): 22 s on 16 vCPUs (AMD EPYC).", "Together these used 14 vCPU-minutes."]}}